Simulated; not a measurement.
{"formula": "KTlFeBr5", "space_group": "C2/c", "property": "orbital make-up of the electronic states", "method": {"name": "r²SCAN+U+rVV10 (U = 2.5 eV on Fe), with Löwdin's projections of the states", "program": "our DFT code", "known_error": "In our tests on eleven compounds of Cr to Ni, VASP's U, which acts on other orbitals than our DFT code's, gave the d states 1 to 9 points more of the valence edge, in one made the lowest empty state another band's, and moved the d states' centre up by up to 0.4 eV and the anion's p down by up to 0.6 in the five where those were compared, while another choice of orbitals often changes a share by 10 to 60% of itself."}, "notes": ["Our DFT code projects the states on free atoms' orbitals, made orthogonal by Löwdin's method, and our own script averages over energy, so counts and shares are approximate.", "A shell's centre is the mean energy of the middle 80% of its filled states, over all its element's atoms, and its marks are the means around their 10% and 90% points. Its count includes its share of the bonds, so a formally empty shell has one too.", "Energies are from the valence-band top, and states are counted down to −12 eV, or −17 for K 3p, Tl 6s, Tl 6p and Br 4p. A shell may have gaps between its marks, so its centre is a mean and needn't be a level. Weight in a distant band can pull a mark far out, and the centre too.", "The U lowers the filled states of the shell that it acts on and raises the empty ones, so these figures depend on its size.", "The shares of the highest filled and the lowest empty state are means over any states that are degenerate with them. Those within 0.3 eV can differ, since a flatter band nearby can outweigh that state.", "The rest of the states lies in shells that aren't named, such as most elements' outer s, or in no orbital, as between the atoms. Most metals' empty p shells aren't projected on, so their neighbours' counts and shares take in part of that weight.", "These states are calculated without spin–orbit coupling, which would split Br 4p and Tl 6p.", "The remaining notes are on the crystal's structure and ground state.", "In our tests on five chlorides and bromides, the gap in r²SCAN with a U was up to 1.5 eV too narrow.", "r²SCAN+U+rVV10 can choose the wrong magnetic order, or give one to a crystal that really has none."], "caution": "The crystal's structure or ground state is in some doubt; see the notes after the results.", "values": {"filled_shells": {"K 3p": {"electrons_per_atom": 6.0, "centre_eV": -12.33, "lower_mark_eV": -12.5, "upper_mark_eV": -12.1}, "Tl 6s": {"electrons_per_atom": 2.0, "centre_eV": -3.44, "lower_mark_eV": -4.4, "upper_mark_eV": -0.4}, "Tl 6p": {"electrons_per_atom": 0.8, "centre_eV": null, "lower_mark_eV": null, "upper_mark_eV": -0.3}, "Fe 3d": {"electrons_per_atom": 5.9, "centre_eV": -5.78, "lower_mark_eV": -6.4, "upper_mark_eV": -1.8}, "Br 4p": {"electrons_per_atom": 5.5, "centre_eV": -1.59, "lower_mark_eV": -3.3, "upper_mark_eV": -0.3}}, "shares_within_0.3_eV_of_the_valence_band_top_percent": {"Br 4p": 88, "Tl 6s": 6, "Tl 6p": 2, "Fe 3d": 2, "the rest": 2}, "shares_within_0.3_eV_of_the_conduction_band_bottom_percent": {"Fe 3d": 77, "Br 4p": 20, "Tl 6p": 1, "the rest": 2}, "shares_of_the_highest_filled_state_percent": {"Br 4p": 92, "Tl 6s": 4, "Fe 3d": 2, "Tl 6p": 1, "the rest": 1}, "shares_of_the_lowest_empty_state_percent": {"Fe 3d": 73, "Br 4p": 21, "Tl 6p": 2, "the rest": 3}}, "structure": {"cell": {"a": 10.772, "b": 15.262, "c": 7.845, "beta": 122.14}, "sites": [["K", "4c", 0.25, 0.25, 0], ["Tl", "4e", 0, 0.0888, 0.25], ["Fe", "4e", 0, 0.395, 0.25], ["Br", "4e", 0, 0.8933, 0.25], ["Br", "8f", 0.0717, 0.2967, 0.5222], ["Br", "8f", 0.1979, 0.4804, 0.3083]], "relaxed_in": "r²SCAN+U+rVV10 (U = 2.5 eV on Fe)", "starting_structure": "a calculated one from the Alexandria database"}, "ground_state": {"method": "r²SCAN+U+rVV10", "program": "our DFT code", "energy_above_hull_meV_per_atom": 77, "magnetic_order": "antiferromagnetic"}, "notes_on_the_results": {"notes": ["Part of Tl 6p lies far down, among the s bands, which pull its lower mark down to −13.9 eV, and can pull its centre too, which comes out at −3.69 eV, so neither is given as a value.", "The highest energy at which K 3p holds most of the states is −12.08 eV, and the next band begins 2.15 eV above that.", "The remaining notes are on the crystal's structure and ground state.", "The crystal's relaxation moved far from the starting structure."]}, "run_times": {"this_property": ["Our DFT code, r²SCAN+U+rVV10 single point with density of states (16 atoms, 4×4×4 k-mesh, 441-point k-mesh for the density of states, spin-polarised): 6.9 min on 16 vCPUs (Intel Xeon)."]}}